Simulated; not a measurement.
{"formula": "Ti2PtAl3", "space_group": "Cmmm", "property": "magnetic moments under pressure", "method": {"name": "r²SCAN, from cells of slightly less and more volume with the shape and atoms relaxed, at 0 K", "program": "dft", "known_error": "In our tests of r²SCAN on three strongly magnetic metals, the net moment's fall with pressure was within 12% of the measured one in two of them, but three times too small in YFe₂, and in 29 crystals whose d ln m/d ln V was 1 or more, another meta-GGA found no magnetic order in half, and typically differed by a factor of two in the rest."}, "notes": ["The values leave out spin–orbit coupling."], "caution": "The crystal's structure or ground state is in some doubt; see the notes after the results.", "values": {"log_moment_slope_with_log_volume": 2.3, "hydrostatic_bulk_modulus_GPa": 144}, "structure": {"cell": {"a": 3.812, "b": 12.035, "c": 4.024}, "sites": [["Ti", "4i", 0, 0.3338, 0], ["Pt", "2c", 0.5, 0, 0.5], ["Al", "2a", 0, 0, 0], ["Al", "4j", 0, 0.1608, 0.5]], "relaxed_in": "r²SCAN", "starting_structure": "a calculated one, made by putting other elements into a structure from the Materials Project or the Crystallography Open Database and relaxing it with the learned potential PET-OMat"}, "ground_state": {"method": "r²SCAN", "program": "dft", "energy_above_hull_meV_per_atom": 41, "magnetic_order": "antiferromagnetic"}, "notes_on_the_results": {"notes": ["With 2% less and more volume (steps of 0.02 in ln V), and the shape and atoms relaxed, in the same magnetic order, the pressure changes by +3.00 and −2.76 GPa, which is a bulk modulus of 144 GPa. Each 1% of volume changes a by 0.36%, b by 0.32% and c by 0.32%.", "The integral of the spin density's size, which is 0.23 μB per atom, changes by −4.51% when squeezed and by +4.68% when stretched, so d ln m/d ln V is 2.30.", "The remaining notes are on the crystal's structure and ground state.", "The crystal lies 41 meV per atom above another structure of this formula, one from Alexandria in space group P6_3/mmc.", "DFT often gives a metal weak moments that the real one lacks, so this one's may not be real."]}, "run_times": {"this_property": ["r²SCAN relaxation in a fixed cell, 7 runs (12 atoms, 480 k-points, spin-polarised): from 25 s (3 steps) to 31 s (1 step) on 16 vCPUs, summing to 3.2 min."]}}